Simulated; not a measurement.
{"formula": "GaAl4Sb5", "space_group": "Imm2", "property": "self-trapping of a carrier as a small polaron", "of": {"carrier": "hole"}, "method": {"name": "r²SCAN+rVV10 supercell at one k-point, searched from several distortions in PBEsol, with the carrier's self-interaction avoided by taking its energy from an orbital of the distorted, neutral cell and its forces from a run with a twentieth of it", "program": "VASP 6.6.1, with our DFT code for the permittivities", "known_error": "In 34 cases in oxides and halides, of which only three were free holes, it agreed with measurement on whether a carrier traps itself."}, "notes": ["A starting distortion around a single atom was calculated for Sb, and for no other element.", "Only a few of the crystal's bonds and sites were distorted, so a trap elsewhere isn't ruled out.", "The values leave out spin–orbit coupling.", "The remaining notes are on the crystal's structure and ground state.", "The gap in r²SCAN+rVV10 is typically 20 to 30% too narrow, by our tests.", "With spin–orbit coupling a gap in r²SCAN+rVV10 is usually too narrow, so it needn't be nearer the real one than the gap without."], "values": {"trapping_energy_eV": 0.0}, "structure": {"cell": {"a": 4.35, "b": 21.729, "c": 6.142}, "sites": [["Ga", "2a", 0, 0, 0], ["Al", "4d", 0, 0.1996, 0.0005], ["Al", "4d", 0, 0.4004, 0.0001], ["Sb", "2b", 0, 0.5, 0.7476], ["Sb", "4d", 0, 0.0994, 0.7503], ["Sb", "4d", 0, 0.2999, 0.7506]], "relaxed_in": "r²SCAN+rVV10", "starting_structure": "a calculated one from the Materials Project"}, "ground_state": {"method": "r²SCAN+rVV10", "program": "our DFT code", "energy_above_hull_meV_per_atom": 1, "magnetic_order": "none"}, "notes_on_the_results": {"notes": ["The supercell has 50 atoms, and its images lie 10.7 Å apart. In that cell, at one mean-value k-point, away from Γ, VASP relaxed three starting distortions with PBEsol, in which none bound the hole, and then the likeliest of them with r²SCAN+rVV10. In r²SCAN+rVV10, at that k-point, the undistorted cell's highest filled orbital is 84% on Sb, 8% on Al and 8% on Ga, counting only what lies within spheres about the atoms.", "No self-trapped hole was found. From the likeliest starting structure it spread too far to count as localised in both functionals, even when the forces that it exerts on the atoms were artificially increased. So the trapping energy is given as 0. A large polaron, wider than the cell, isn't ruled out."]}, "run_times": {"this_property": ["Our DFT code, r²SCAN single point, 2 runs (10 atoms): 7 s (36 k-points) and 18 s (200 k-points) on 4 vCPUs (Intel Xeon).", "Our DFT code, r²SCAN single point with band energies, 3 runs (10 atoms, 36 k-points): from 9 s (bands at 10 k-points) to 20 s (bands at 62 k-points) on 4 vCPUs (Intel Xeon), summing to 43 s.", "Our DFT code, r²SCAN DFPT Γ-point phonons, permittivity and Born charges with their ground state (10 atoms, 64 k-points, 432-point k-mesh for the density and further k-points of its own for the field's response): 2.0 min on 16 vCPUs (AMD EPYC)."]}}